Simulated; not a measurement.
{"formula": "La2MnPt6B", "space_group": "R-3m", "property": "magnetocrystalline anisotropy and orbital moments", "method": {"name": "r²SCAN with spin–orbit coupling, in the projected form, by second variation, summed by tetrahedra", "program": "dft", "known_error": "On 20 ferromagnetic metals in our tests, given their measured structures and orders, it had the measured easy direction for 16 and the anisotropy constant within a factor of two for 10, but another order can reverse its sign. r²SCAN has no unique form for spins that can tilt. On 60 random magnets with small cells, in the DFT code but with smearing, older PAW data and coarser k-meshes, the spin–orbit part in its multicollinear form, which we trust less, differed from the projected form's by a median of 21%, and had the other sign for 6. In the projected form, second variation came within 10% of self-consistent runs for 56 of the 58 of those that had both."}, "notes": ["With so heavy an element, second variation can be a third off a self-consistent result.", "The anisotropy is for 0 K, and includes the dipolar energy. We haven't tested the orbital moments against measurements.", "The remaining notes are on the crystal's structure and ground state.", "r²SCAN can give a metal moments that are too large, or that the real one lacks, and can choose the wrong order."], "values": {"anisotropy_constant_MJ_per_m3": -0.3, "anisotropy_energy_meV_per_magnetic_atom": -0.35, "easy_plane_at_right_angles_to": "c", "direction_is_clear_of_the_k_point_error": true, "orbital_moments_μB": {"spins along c": {"La": -0.002, "Mn": 0.0, "Pt": 0.004}, "spins along a": {"La": -0.004, "Mn": 0.037, "Pt": 0.009}}}, "structure": {"cell": {"a": 5.735, "c": 19.645}, "sites": [["La", "6c", 0, 0, 0.2836], ["Mn", "3a", 0, 0, 0], ["Pt", "18h", 0.1601, 0.8399, 0.1044], ["B", "3b", 0, 0, 0.5]], "relaxed_in": "r²SCAN", "starting_structure": "a calculated one from the Alexandria database"}, "ground_state": {"method": "r²SCAN", "program": "dft", "energy_above_hull_meV_per_atom": 70, "magnetic_order": "antiferromagnetic"}, "notes_on_the_results": {"notes": ["In the calculated order, spins are parallel out to 5.74 Å, and opposed in all of the Mn–Mn pairs at 7.34 Å and in all at 9.31 Å. The real crystal's pattern can be another.", "Spin–orbit coupling is added to the collinear state by second variation. In r²SCAN the spin moments within atomic spheres are Mn ±3.92, Pt ±0.05 μB.", "The spins lie in the plane at right angles to c. Along c they cost 0.350 meV per magnetic atom more, so K = −0.301 MJ/m³, to within about 0.005 from the k-points and how they are summed.", "In meV per magnetic atom, the energy along a less that along c is made of −0.330 from spin–orbit coupling in second variation with smearing, +0.012 from removing the smearing and −0.032 from the dipolar fields between the atoms (without a sample's shape). Half the change in each element's spin–orbit energy is La −0.054, Mn −0.840, Pt +0.420, B +0.000. That splits what two elements cause together equally between them, and would add up to the first part if second order were exact. Here the shares add up to −0.474, which is far from it, so they are at best a rough guide to which element causes the anisotropy.", "Orbital moments are means over a site's atoms, projected on orthogonalised (Löwdin) atomic orbitals, in second variation, and positive where parallel to the atom's spin.", "The dipolar part is summed over the spin density of the run without spin–orbit coupling. It leaves out each atom's field on itself, taking an atom to be all the points that lie nearest to it. With touching spheres as the atoms, it would be −0.039 meV per magnetic atom, in place of −0.032.", "In its projected form, r²SCAN sees the spin density only along the direction that is being tested, so a tilt of the spins away from that direction has no exchange field.", "By the DFT code's own check, second variation's spin–orbit part may be off even in sign, through terms of higher order in the coupling or too coarse a k-mesh.", "The finest k-mesh has 968 points. The directions' energies are summed on it by tetrahedra, which have no smearing but converge more slowly with the k-mesh. The density, the spin and orbital moments and the elements' shares have a Gaussian smearing of 0.1 eV. The PAW data and the cutoff, of 627 eV, are the defaults of the DFT code."]}, "run_times": {"this_property": ["r²SCAN single point (20 atoms, 121 k-points, spin-polarised): 20 s on 8 vCPUs (Intel Xeon).", "NumPy and SciPy, dipolar sum over the spin density: 8 s on 8 vCPUs (Intel Xeon).", "r²SCAN single point with force-theorem magnetic anisotropy, continued from the converged state, 2 runs (20 atoms, 121 k-points, spin-polarised): 88 s and 5.0 min (968-point k-mesh for the non-self-consistent bands) on 8 vCPUs (Intel Xeon).", "Together these used 55 vCPU-minutes."]}}